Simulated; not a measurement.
{"formula": "RbCuAl(PO4)2", "space_group": "P2_1/c", "property": "effective masses", "method": {"name": "r²SCAN without spin–orbit coupling or phonons, as the bare bands' conductivity masses, averaged over each edge's carriers at 300 K", "program": "The DFT code and BoltzTraP2 26.3.1"}, "notes": ["A carrier's mass is the harmonic mean over directions.", "The distance to the next band is the least at one k-point, among the states within 0.1 eV of the edge.", "The moments are held in their order, which a real crystal may have lost at 300 K. Another order, even of nearly the same energy, can halve or double a heavy mass.", "Values are capped at 50 mₑ. A heavier mass is only rough, and the interpolation's noise can make it far too light.", "Coordinates of k are in the reciprocal axes of the conventional cell.", "The remaining notes are on the crystal's structure and ground state.", "r²SCAN can choose the wrong magnetic order, or give one to a crystal that really has none."], "caution": "Some of these results are doubtful; see the notes after them.", "values": {"electron_mass_mₑ": "over 50", "electron_masses_by_direction_mₑ": {"along a": 20, "normal to the ab plane": "over 50", "along b": "over 50"}, "electron_density_of_states_mass_mₑ": 21, "effective_density_of_conduction_states_at_300_K_per_cm3": 2.4e+21, "conduction_bottom_at": "Γ", "distance_to_the_next_conduction_band_of_its_spin_eV": 0.0, "hole_mass_mₑ": 25, "hole_masses_by_direction_mₑ": {"along [101]": 9.4, "at 21° from a": "over 50", "along b": "over 50"}, "hole_density_of_states_mass_mₑ": 21, "effective_density_of_valence_states_at_300_K_per_cm3": 2.5e+21, "valence_top_at": "zone-boundary point k = (0.5, 0.5, 0)", "distance_to_the_next_valence_band_of_its_spin_eV": 0.0}, "structure": {"cell": {"a": 5.06, "b": 14.078, "c": 9.398, "beta": 100.01}, "sites": [["Rb", "4e", 0.2129, 0.173, 0.2855], ["Cu", "4e", 0.2391, 0.0414, 0.9502], ["Al", "4e", 0.249, 0.6299, 0.8896], ["P", "4e", 0.2745, 0.6717, 0.55], ["P", "4e", 0.276, 0.0122, 0.6637], ["O", "4e", 0.0033, 0.0487, 0.6946], ["O", "4e", 0.0956, 0.5855, 0.4856], ["O", "4e", 0.1613, 0.7419, 0.9594], ["O", "4e", 0.2335, 0.5783, 0.0746], ["O", "4e", 0.2502, 0.6881, 0.7078], ["O", "4e", 0.407, 0.092, 0.5881], ["O", "4e", 0.4321, 0.159, 0.9685], ["O", "4e", 0.4483, 0.5103, 0.3117]], "relaxed_in": "r²SCAN", "starting_structure": "a calculated one from the Materials Project"}, "ground_state": {"method": "r²SCAN", "program": "dft", "energy_above_hull_meV_per_atom": 0, "magnetic_order": "antiferromagnetic"}, "notes_on_the_results": {"notes": ["Electrons, whose edge lies at Γ: 20.4 mₑ along a, 970 normal to the ab plane and 5300 along b, with a harmonic mean of 60. Their density-of-states mass, with all bands and valleys, is 21.0 mₑ. At the edge's own wavevector, the next band of its spin lies 0.01 eV higher. Among the states within 0.1 eV of the edge, that vertical distance falls to zero.", "Holes, whose edge lies at the zone-boundary point k = (0.5, 0.5, 0): 9.45 mₑ along [101], 74 at 21° from a and 850 along b, with a harmonic mean of 24.9. Their density-of-states mass, with all bands and valleys, is 21.4 mₑ. Two bands of one spin meet at the edge, to within 5 meV.", "HSE06 puts the valence top at zone-boundary point k = (0.5, 0, −0.5), so the holes' masses may differ from these.", "The gap of these bands, 1.81 eV, is well under HSE06's, 4.16, but HSE06 can overstate the gaps of such compounds, so either may be the nearer.", "The remaining notes are on the crystal's structure and ground state.", "Without a U, the gap in r²SCAN of a compound with moments on an open d shell can be several times too narrow."], "on_the_method": {"known_error": "We have no test on magnets or on bands as narrow as its electrons' and holes', whose masses depend strongly on the functional, and whose real carriers often hop as small polarons."}}, "run_times": {"this_property": ["r²SCAN single point with band energies, 7 runs (52 atoms, 64 k-points, spin-polarised): from 66 s (bands at 1 k-point) to 4.5 min (bands at 160 k-points) on 16 vCPUs (AMD EPYC), summing to 24 min.", "BoltzTraP2, band interpolation and Boltzmann transport (52 atoms, 22 bands, 175 irreducible k-points): 5 s on 4 vCPUs (AMD EPYC).", "Together these used 6.3 vCPU-hours."]}}